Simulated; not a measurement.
{"formula": "La7PtBr12", "space_group": "R-3", "property": "electric field gradients and quadrupole couplings", "method": {"name": "r²SCAN+rVV10", "program": "dft", "known_error": "In our tests on 74 crystals, 83 quadrupole couplings of various elements lay typically 10% from the measured ones, and within 25% four times in five, though small ones can be far off."}, "notes": ["The gradients are for atoms at rest. Vzz is the tensor's principal value of largest size. A coupling is the size of eQVzz/h, for the isotope's tabulated quadrupole moment Q (Stone, IAEA, INDC(NDS)-0833, 2021). A site's number counts its element's sites in the structure's order.", "Spin–orbit coupling is left out, which can move the gradients at and beside Pt. In our tests it moved some heavy elements' by next to nothing, and Bi's in Bi₂Se₃ by over half."], "caution": "Some of these results are doubtful; see the notes after them.", "values": {"sites": {"La1": {"Vzz_1e21_V_per_m2": null}, "La2": {"Vzz_1e21_V_per_m2": -9.38, "asymmetry": 0.22, "isotope": "139La", "quadrupole_coupling_size_MHz": 46.7, "highest_NQR_line_MHz": 9.97}, "Pt": {"Vzz_1e21_V_per_m2": null}, "Br1": {"Vzz_1e21_V_per_m2": -7.55, "asymmetry": 0.9, "Vzz_axis": "at 88° to its shortest bond (to La)", "isotope": "79Br", "quadrupole_coupling_size_MHz": 56.3, "highest_NQR_line_MHz": 31.7}, "Br2": {"Vzz_1e21_V_per_m2": -1.97, "asymmetry": 0.76, "Vzz_axis": "at 88° to its shortest bond (to La)", "isotope": "79Br", "quadrupole_coupling_size_MHz": 14.7, "highest_NQR_line_MHz": 8.02}}}, "structure": {"cell": {"a": 15.465, "c": 10.116}, "sites": [["La", "3a", 0, 0, 0], ["La", "18f", 0.0434, 0.1672, 0.3327], ["Pt", "3b", 0, 0, 0.5], ["Br", "18f", 0.0282, 0.5908, 0.1604], ["Br", "18f", 0.0497, 0.1897, 0.8505]], "relaxed_in": "r²SCAN+rVV10", "starting_structure": "a calculated one from the Alexandria database"}, "ground_state": {"method": "r²SCAN+rVV10", "program": "dft", "energy_above_hull_meV_per_atom": 44, "magnetic_order": "none"}, "notes_on_the_results": {"notes": ["In 10²¹ V/m², Vzz comes out as −0.2 (asymmetry 0.00) at La1. That isn't given as a value, since it changes much with the k-points.", "In 10²¹ V/m², Vzz comes out as +27.2 (asymmetry 0.00) at Pt. That isn't given as a value, since it's what is left of large parts that cancel, on which our codes have disagreed.", "By Löwdin's projections, Br1's p orbital along the axis of Vzz holds 1.87 electrons, and the two across it 1.76 each on average; Br2's p orbital along the axis of Vzz holds 1.79 electrons, and the two across it 1.78 each on average. These counts move charge from anions to cations, so they compare only between sites with like neighbours, and to about 0.03 electron. In our tests an imbalance of under 0.2 electron followed the gradient poorly.", "At La2, a coarser mesh of k-points may change the gradient by up to a quarter, or by 0.04 × 10²¹ V/m² where it is small.", "Where the asymmetry is near 1, Vzz's sign and axis say little."]}, "run_times": {"this_property": ["r²SCAN+rVV10 single point with electric field gradients, 2 runs (20 atoms): 47 s (162 k-points) and 53 s (7×7×7 k-mesh) on 16 vCPUs (Intel Xeon).", "r²SCAN+rVV10 single point (20 atoms, 162 k-points): 69 s on 16 vCPUs (Intel Xeon).", "Together these used 45 vCPU-minutes."]}}